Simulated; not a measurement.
{"material": "amorphous SiO₂/largely crystalline HfO₂ with an oxide layer of 50% V and 50% Zr", "family": "dipole layers between amorphous silica and largely crystalline hafnia", "design": {"dopant": "V", "codopant": "Zr", "share": 50}, "added_cations_1e14_per_cm2": {"V": 3.63, "Zr": 3.63}, "method": "Learned potentials made this structure. NEP89 quenched the two films, and PET-MAD relaxed them, and then, with every mass set to 25 u, melted the middle of the stack at 5000 K, held it at 3200 K for 4.5 ps, cooled it to 1400 K in 9 ps and then to 100 K, and relaxed it. r²SCAN at 500 eV (PAW, Γ point, dipole correction) then relaxed it for up to 12 steps, towards 0.12 eV/Å. Atoms tagged 0 stayed where the potentials put them, and those tagged 2 moved as one body. The undoped stacks' and crystalline oxides' values were calculated beforehand in the DFT code, with the same PAW files. A threshold shift is the vacuum step of a blank, which is the same stack with a layer of HfO₂, less this stack's.", "check_against_measurements": "This method missed its check: for six elements, differences between mean shifts were 0.32 V off, where 0.25 was allowed and predicting no change gives 0.44. That supports a large change's direction, and not its size. The other quantities are unchecked. No measured shift was compared for V. No measured shift was compared for Zr.", "limits": "There is no silicon channel, gate metal or fixed charge, and the layer was put at the interface by hand. The potentials have no explicit long-range electrostatics. PET-MAD's energies favour large dipoles more than r²SCAN's do, so it probably exaggerates differences between layers. The slab's free faces can set its gap. The melt's height is fixed by an assumed volume for each oxide, which the added thickness mostly repeats.", "note": "This is one small glass. Its step scatters from glass to glass by 0.6 to 1.2 V, depending on the layer, so only the mean of many is a prediction. A state's shares are as the DFT code divides it among the atoms, and another division would give other shares.", "zero_of_the_shifts": "The blank only adds HfO₂ to HfO₂, which should shift nothing, yet its vacuum step lies 0.26 ± 0.05 V from that of the stack with no layer, for an unknown cause. So the zero of these shifts is unsure by about that much, and those from the blank were mostly more negative than the measured ones. This layer's mean shift is negative from the blank and positive from the stack with no layer, so the calculation doesn't show which way it moves a threshold.", "threshold_shift_of_all_cells_V": {"mean": -0.211, "standard_error": 0.069, "cells": 127, "mean_from_the_stack_with_no_layer": 0.052}, "r2SCAN": {"vacuum_step_hafnia_less_silica_eV": -1.73, "slab_gap_eV": 2.052, "highest_filled_state_shares": {"O": 0.93, "Si": 0.0, "Hf": 0.03, "V": 0.0, "Zr": 0.03}, "lowest_empty_state_shares": {"O": 0.25, "Si": 0.0, "Hf": 0.02, "V": 0.72, "Zr": 0.0}, "threshold_shift_V": 0.723, "largest_force_left_eV_per_angstrom": 0.154, "dopants": {"V": {"effective_coordination_number": 3.92, "oxygen_bond_angstrom": 1.728, "share_of_its_oxygens_on_Si": 0.13, "share_of_its_oxygens_on_Hf": 0.4}, "Zr": {"effective_coordination_number": 5.33, "oxygen_bond_angstrom": 2.076, "share_of_its_oxygens_on_Si": 0.24, "share_of_its_oxygens_on_Hf": 0.41}}, "Si_O_Si_bridges": 45, "oxygens_on_one_Si": 6, "O_O_bonds": 0}, "structure_from_the_learned_potentials": {"cell_angstrom": [10.5, 10.5, 30.0], "elements": "O Si O Si O O O O O O Si O Si O O O O Si O Si O O O Si O O Si O O O O Si Si Si O O Si O Si O O O O O O O Si Si Si O Si O Si Si O Si O O O O Si O Si Si O O O O O O Si O O Hf O O Hf Hf Hf Hf O Hf O O Hf O Hf Hf Hf Hf O Hf O O O Hf O O Hf Hf O O O O O O O O O O O Hf Hf O O O O O Hf O Hf Hf O Hf Hf O O O Hf O O O O O O O Hf O O O O O O O O O O V O Zr O V Zr V O O O O O O O O O O V Zr O O Zr O", "tags": "01110011101001001010010001100110000011100011000111010000011110111111101121121222211212222111122112211222212212121121222121121112222112111112121111111111111111111111111111", "positions_angstrom": [[3.092, 1.121, 7.866], [0.936, 7.238, 12.315], [5.401, 5.89, 9.937], [5.209, 8.973, 12.262], [2.183, 6.984, 6.075], [3.866, 6.94, 8.115], [1.846, 2.206, 9.908], [9.815, 8.682, 9.548], [2.12, 0.822, 12.124], [9.058, 6.115, 8.784], [2.29, 9.847, 11.405], [5.565, 9.463, 7.707], [1.804, 0.98, 8.831], [0.246, 6.732, 10.937], [3.583, 2.873, 6.052], [0.832, 9.074, 6.713], [8.978, 0.813, 9.975], [8.568, 6.41, 7.273], [2.008, 10.131, 9.819], [7.041, 9.083, 8.269], [3.903, 4.361, 8.349], [0.1, 7.072, 13.685], [1.005, 6.893, 8.386], [4.42, 4.039, 6.835], [9.868, 6.897, 6.384], [5.856, 7.54, 11.894], [5.704, 1.385, 11.625], [9.535, 0.22, 5.705], [8.294, 2.97, 8.334], [8.013, 3.167, 13.348], [3.663, 9.057, 11.733], [8.001, 0.454, 6.238], [0.483, 0.132, 6.44], [3.167, 1.306, 6.261], [6.786, 10.088, 5.5], [8.024, 4.979, 6.651], [3.012, 5.129, 11.887], [7.168, 5.187, 11.786], [8.379, 4.149, 12.136], [7.524, 7.674, 7.515], [7.779, 2.079, 6.059], [0.487, 0.898, 7.887], [7.349, 9.101, 9.846], [8.756, 5.972, 15.022], [7.997, 10.326, 7.767], [5.934, 3.531, 7.041], [3.774, 6.914, 6.471], [8.207, 2.253, 9.842], [2.668, 2.177, 11.324], [1.201, 8.876, 12.187], [7.532, 3.424, 6.983], [4.574, 5.218, 12.312], [3.947, 5.738, 9.222], [5.308, 9.598, 6.11], [4.627, 8.132, 5.759], [0.841, 7.464, 6.862], [4.285, 0.281, 5.693], [6.716, 2.011, 10.496], [5.87, 10.265, 11.577], [9.037, 9.653, 11.958], [8.803, 9.716, 10.367], [4.343, 5.45, 6.007], [10.248, 7.096, 9.447], [5.795, 5.962, 11.512], [8.889, 3.346, 10.825], [2.211, 6.291, 12.659], [4.239, 1.876, 11.091], [2.819, 5.591, 10.337], [10.244, 9.677, 15.399], [1.712, 0.873, 5.628], [10.002, 5.587, 14.102], [5.871, 1.714, 13.192], [3.542, 3.195, 22.494], [6.311, 8.452, 19.354], [5.842, 6.54, 14.978], [8.743, 8.442, 24.448], [0.787, 8.729, 18.652], [10.04, 3.19, 24.076], [2.128, 8.443, 22.975], [4.792, 3.191, 24.078], [6.263, 10.191, 22.686], [6.488, 1.272, 18.784], [3.746, 5.784, 16.154], [8.792, 6.69, 22.49], [9.001, 10.332, 20.359], [8.742, 1.444, 24.448], [10.039, 6.69, 24.076], [10.041, 10.19, 24.077], [7.377, 1.441, 22.972], [9.237, 6.824, 20.466], [2.452, 8.41, 20.607], [3.575, 3.246, 20.386], [4.981, 4.09, 17.782], [8.792, 10.19, 22.491], [3.494, 8.444, 24.451], [6.46, 5.02, 19.127], [0.175, 1.729, 14.065], [3.493, 4.947, 24.452], [2.127, 4.944, 22.976], [3.708, 6.655, 20.411], [7.382, 8.45, 16.202], [0.684, 4.941, 24.498], [3.493, 1.444, 24.451], [8.743, 4.942, 24.449], [1.014, 6.693, 22.687], [0.474, 6.846, 19.368], [8.793, 3.191, 22.49], [5.936, 8.44, 24.496], [4.672, 8.292, 16.553], [6.265, 3.19, 22.687], [10.186, 3.183, 18.813], [4.791, 10.19, 24.077], [0.996, 1.598, 18.886], [7.677, 10.001, 18.774], [5.935, 1.44, 24.499], [6.92, 5.385, 17.046], [1.014, 3.191, 22.689], [1.014, 10.193, 22.688], [7.378, 4.941, 22.973], [7.564, 1.372, 20.715], [2.126, 1.442, 22.976], [0.899, 4.883, 19.01], [10.177, 8.751, 20.438], [7.377, 8.441, 22.973], [3.592, 10.153, 20.286], [2.339, 5.014, 20.882], [7.604, 4.952, 20.841], [3.542, 10.192, 22.492], [4.79, 6.69, 24.076], [6.263, 6.69, 22.686], [3.543, 6.694, 22.492], [10.071, 4.92, 20.585], [2.263, 3.254, 18.88], [0.685, 8.441, 24.5], [2.8, 6.034, 18.634], [2.453, 1.434, 20.821], [8.901, 3.198, 20.354], [4.891, 4.891, 20.413], [10.192, 1.447, 20.555], [0.685, 1.44, 24.5], [7.795, 6.742, 18.955], [5.935, 4.94, 24.498], [7.674, 8.458, 20.879], [4.94, 8.366, 20.772], [8.959, 2.742, 15.844], [7.356, 3.207, 18.931], [5.077, 6.898, 18.672], [3.498, 6.993, 17.311], [7.017, 1.103, 16.815], [9.909, 10.412, 13.661], [5.375, 9.067, 13.902], [5.853, 8.127, 15.334], [7.125, 2.078, 14.724], [5.409, 4.822, 16.337], [10.106, 0.07, 18.344], [2.169, 10.314, 18.822], [4.864, 1.878, 19.809], [0.456, 4.465, 14.841], [9.651, 8.267, 17.473], [8.176, 0.319, 14.583], [9.64, 5.002, 12.643], [5.693, 3.574, 15.302], [2.471, 3.601, 12.081], [10.227, 5.385, 17.431], [0.068, 2.799, 15.439], [8.69, 10.054, 16.651], [2.13, 7.945, 17.156], [0.936, 2.108, 16.733], [8.774, 6.511, 16.913], [5.15, 10.077, 18.92]]}, "structure_after_r2SCAN": {"cell_angstrom": [10.5, 10.5, 30.0], "elements": "O Si O Si O O O O O O Si O Si O O O O Si O Si O O O Si O O Si O O O O Si Si Si O O Si O Si O O O O O O O Si Si Si O Si O Si Si O Si O O O O Si O Si Si O O O O O O Si O O Hf O O Hf Hf Hf Hf O Hf O O Hf O Hf Hf Hf Hf O Hf O O O Hf O O Hf Hf O O O O O O O O O O O Hf Hf O O O O O Hf O Hf Hf O Hf Hf O O O Hf O O O O O O O Hf O O O O O O O O O O V O Zr O V Zr V O O O O O O O O O O V Zr O O Zr O", "tags": "01110011101001001010010001100110000011100011000111010000011110111111101121121222211212222111122112211222212212121121222121121112222112111112121111111111111111111111111111", "positions_angstrom": [[3.092, 1.121, 7.866], [0.901, 7.208, 12.314], [5.378, 5.982, 9.932], [5.118, 9.092, 12.058], [2.183, 6.984, 6.075], [3.866, 6.94, 8.115], [1.704, 2.215, 9.888], [9.812, 8.678, 9.535], [2.179, 0.788, 12.061], [9.058, 6.115, 8.784], [2.248, 9.818, 11.313], [5.565, 9.463, 7.707], [1.804, 0.98, 8.831], [0.197, 6.696, 10.94], [3.583, 2.873, 6.052], [0.832, 9.074, 6.713], [8.925, 0.817, 10.013], [8.568, 6.41, 7.273], [1.905, 10.122, 9.754], [7.041, 9.083, 8.269], [3.903, 4.361, 8.349], [0.048, 7.116, 13.689], [1.005, 6.893, 8.386], [4.42, 4.039, 6.835], [9.868, 6.897, 6.384], [5.846, 7.656, 11.914], [5.557, 1.479, 11.364], [9.535, 0.22, 5.705], [8.294, 2.97, 8.334], [7.759, 3.401, 13.442], [3.669, 9.051, 11.361], [8.001, 0.454, 6.238], [0.483, 0.132, 6.44], [3.167, 1.306, 6.261], [6.786, 10.088, 5.5], [8.024, 4.979, 6.651], [2.993, 5.116, 11.871], [7.128, 5.308, 11.712], [8.253, 4.23, 12.148], [7.524, 7.674, 7.515], [7.779, 2.079, 6.059], [0.487, 0.898, 7.887], [7.334, 9.082, 9.843], [8.321, 6.426, 14.71], [7.997, 10.326, 7.767], [5.934, 3.531, 7.041], [3.774, 6.914, 6.471], [8.171, 2.265, 9.822], [2.618, 2.158, 11.238], [1.268, 8.789, 12.099], [7.532, 3.424, 6.983], [4.548, 5.31, 12.295], [3.947, 5.738, 9.222], [5.308, 9.598, 6.11], [4.627, 8.132, 5.759], [0.841, 7.464, 6.862], [4.285, 0.281, 5.693], [6.622, 2.069, 10.293], [5.862, 10.386, 11.472], [8.98, 9.598, 11.93], [8.789, 9.698, 10.334], [4.343, 5.45, 6.007], [10.247, 7.086, 9.446], [5.752, 6.08, 11.503], [8.768, 3.299, 10.924], [2.127, 6.201, 12.677], [4.12, 1.844, 10.718], [2.806, 5.58, 10.326], [9.572, 10.04, 15.307], [1.712, 0.873, 5.628], [9.661, 5.802, 14.084], [5.53, 2.028, 12.874], [2.647, 3.675, 22.142], [5.476, 8.916, 18.96], [5.154, 6.898, 14.781], [7.847, 8.922, 24.097], [0.0, 9.151, 18.412], [9.144, 3.67, 23.725], [1.233, 8.923, 22.624], [3.896, 3.671, 23.727], [5.368, 10.671, 22.335], [5.602, 1.739, 18.47], [2.954, 6.156, 15.803], [7.896, 7.17, 22.139], [8.154, 10.784, 20.047], [7.847, 1.924, 24.097], [9.144, 7.17, 23.725], [9.145, 10.67, 23.726], [6.481, 1.921, 22.621], [8.374, 7.271, 20.112], [1.583, 8.875, 20.261], [2.756, 3.743, 20.058], [4.172, 4.486, 17.433], [7.896, 10.67, 22.14], [2.598, 8.924, 24.1], [5.624, 5.468, 18.779], [-0.231, 1.97, 13.87], [2.598, 5.427, 24.101], [1.232, 5.424, 22.625], [2.814, 7.135, 20.05], [6.539, 8.885, 16.106], [-0.212, 5.421, 24.147], [2.598, 1.924, 24.1], [7.848, 5.422, 24.098], [0.119, 7.173, 22.336], [-0.296, 7.289, 19.144], [7.898, 3.671, 22.139], [5.041, 8.92, 24.145], [3.764, 8.705, 16.135], [5.369, 3.67, 22.336], [9.394, 3.579, 18.486], [3.895, 10.67, 23.726], [0.228, 2.023, 18.732], [6.846, 10.515, 18.438], [5.04, 1.92, 24.148], [6.161, 5.741, 16.72], [0.118, 3.671, 22.338], [0.119, 10.673, 22.337], [6.482, 5.421, 22.622], [6.691, 1.828, 20.378], [1.231, 1.922, 22.625], [0.057, 5.328, 18.714], [9.31, 9.186, 20.17], [6.481, 8.921, 22.622], [2.806, 10.637, 19.943], [1.479, 5.478, 20.547], [6.745, 5.423, 20.49], [2.647, 10.672, 22.141], [3.895, 7.17, 23.725], [5.368, 7.17, 22.334], [2.647, 7.174, 22.141], [9.207, 5.359, 20.266], [1.441, 3.712, 18.586], [-0.21, 8.921, 24.149], [1.971, 6.391, 18.286], [1.562, 1.913, 20.487], [8.063, 3.645, 20.008], [4.038, 5.375, 20.049], [9.318, 1.92, 20.324], [-0.21, 1.92, 24.149], [6.874, 7.216, 18.632], [5.04, 5.42, 24.147], [6.791, 8.951, 20.52], [4.08, 8.835, 20.375], [8.458, 2.318, 15.871], [6.51, 3.653, 18.603], [4.18, 7.376, 18.277], [2.662, 7.368, 16.962], [6.079, 1.553, 16.499], [9.244, 10.739, 13.577], [4.935, 9.404, 13.66], [5.105, 8.499, 15.136], [6.485, 2.377, 14.571], [4.644, 5.201, 15.975], [9.329, 0.518, 18.147], [1.386, 10.749, 18.528], [3.978, 2.256, 19.57], [-0.234, 4.619, 15.065], [8.8, 8.711, 17.314], [7.427, 0.53, 14.338], [9.52, 5.07, 12.654], [5.004, 3.944, 14.967], [2.532, 3.559, 12.053], [9.206, 5.887, 17.307], [-0.493, 2.858, 15.34], [7.963, 10.559, 16.464], [1.283, 8.322, 16.875], [0.494, 2.287, 16.539], [7.9, 7.021, 16.555], [4.317, 10.541, 18.538]]}, "run_times": ["melt and quench of 2 cells with the learned potential PET-MAD, 64 runs (170 atoms): 2,926 to 6,431 s each on 4 vCPUs (AMD EPYC, Intel Xeon).", "r²SCAN relaxation, 128 runs (170 atoms): 110 to 1,240 s each on 16 vCPUs (AMD EPYC, Intel Xeon).", "HSE06 single point, 3 runs (170 atoms): 637 to 2,384 s each on 16 vCPUs (AMD EPYC, Intel Xeon)."]}